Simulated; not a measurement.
{"formula": "Ba2YCu2CoO7", "space_group": "Pmmm", "property": "surface energy and work function", "of": {"face": "(0 1 1)", "terminations": ["half a plane of Ba, with CuO at 0.21 Å beneath it as cut", "half a plane of Ba, with O at 0.59 Å beneath it as cut"]}, "method": {"name": "r²SCAN on a slab", "program": "dft", "known_error": "In our r²SCAN tests on four faces of Fe and Ni, work functions were 0.25 to 1.0 eV too low, and Fe's mean surface energy matched measurement; other magnets' are untested."}, "notes": ["The slab was started in the crystal's magnetic order, and no other was tried at the face.", "The surface stress is rough: in our test on one face of a metal, it went from 0.8 to 1.9 N/m with the mesh and the thickness.", "The moments are sizes, for each element's outermost atoms, however deep those lie. Each is within a sphere whose radius is about 0.4 of its atom's shortest bond, so a change in that bond at the face changes the value by that alone.", "The cut leaves half of one plane on each side, and a face that ends in a whole plane can have very different values.", "The cut breaks 16.9 Ba–O (2.76 to 2.95 Å), 6.3 Cu–O (1.94 to 2.48 Å), 4.2 Y–O (2.41 Å) and 2.1 Co–O (1.93 Å) bonds per nm², for the two new faces together.", "The slab's two sides differ, so its energy and stress are their means, and any pair of numbers is in the order of the terminations.", "The slab's atoms weren't shaken in DFT, so any distortion that orders the orbitals at the face may have been missed. In our tests with a U on six faces whose ions have a choice of orbitals, shaking lowered two surface energies, by 12 and 23%.", "The slab is bare and stoichiometric. A learned potential (PET-OMat) chose its cut and starting positions, from which r²SCAN relaxed it, with its middle held. A reconstruction may have been missed, and no other thickness was tried.", "The remaining notes are on the crystal's structure and ground state.", "r²SCAN binds monovalent Cu in oxides too weakly against divalent Cu and the metal, by about 0.1 eV for each Cu atom in our test against measurement. So it makes Cu₂O unstable against CuO and Cu, though the real one is stable.", "A non-collinear magnetic order, of which none was calculated, may be lower.", "Without a U, r²SCAN can turn an insulating oxide or halide with moments into a metal.", "r²SCAN can give a metal moments that are too large, or that the real one lacks, and can choose the wrong order."], "caution": "Some of these results are doubtful; see the notes after them.", "structure": {"cell": {"a": 3.843, "b": 3.868, "c": 11.679}, "sites": [["Ba", "2q", 0, 0, 0.3132], ["Y", "1a", 0, 0, 0], ["Cu", "2t", 0.5, 0.5, 0.1358], ["Co", "1h", 0.5, 0.5, 0.5], ["O", "1d", 0.5, 0, 0.5], ["O", "2r", 0, 0.5, 0.1227], ["O", "2s", 0.5, 0, 0.1224], ["O", "2t", 0.5, 0.5, 0.3483]], "relaxed_in": "r²SCAN", "starting_structure": "a calculated one from the Materials Project", "slab": {"atoms": 78, "thickness_A": 11.0, "surface_cell": {"a": 7.69, "b": 12.89, "gamma": 72.7}}}, "values": {"mean_surface_energy_J_per_m2": 0.97, "work_function_eV": [3.53, 3.58], "mean_tensile_surface_stress_averaged_over_directions_N_per_m": 1.5, "outer_atoms_move_out_from_slab_middle_A": [{"Ba": -0.14}, {"Ba": -0.02}], "moment_within_spheres_of_topmost_atoms_μB": [{"Co": 1.79}, {"Co": 2.35}], "their_moment_within_spheres_in_the_crystal_μB": [{"Co": 2.01}, {"Co": 2.01}]}, "ground_state": {"method": "r²SCAN", "program": "dft", "energy_above_hull_meV_per_atom": 32, "magnetic_order": "antiferromagnetic"}, "notes_on_the_results": {"notes": ["In r²SCAN+U (U = 2.3 eV on Co) the crystal has a gap of 0.09 eV. Here it's relaxed and cut without the U, which our slabs keep only for closed shells, or for magnets with a clear gap. The slab's d or f electrons may still have settled in other orbitals than the crystal's, which isn't checked directly.", "Another cut of this face gives 1.08 J/m², as the mean of its two sides.", "Another cut of this face gives 1.01 J/m²."]}, "run_times": {"this_property": ["The learned potential PET-OMat, first guess at the structure, which DFT may not use (26 atoms): 8 s on 4 vCPUs (AMD EPYC).", "The learned potential PET-OMat, screening and relaxations of candidate slabs, 4 runs: from 90 s (at most 96 atoms, 1 face) to 6.5 min (at most 142 atoms, 6 faces) on 16 vCPUs (AMD EPYC), summing to 13 min.", "r²SCAN relaxation in a fixed cell, 5 runs (spin-polarised, cell with vacuum): from 3.1 min (26 atoms, 50 k-points, 5 steps) to 17 min (78 atoms, 15 k-points, 6 steps) on 16 vCPUs (Intel Xeon), summing to 50 min.", "r²SCAN single point, 9 runs (spin-polarised): from 3.1 min (26 atoms, 672 k-points) to 24 min (78 atoms, 40 k-points, cell with vacuum) on 16 vCPUs, summing to 1.8 h.", "r²SCAN single point with band energies (78 atoms, 40 k-points, bands at 17 k-points, spin-polarised, cell with vacuum): 17 min on 16 vCPUs (Intel Xeon).", "Together these used 50 vCPU-hours.", "These runs were for 5 cuts of its faces together."]}}